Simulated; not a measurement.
{"formula": "Sr2CaPd4Zn3", "space_group": "P-4m2", "property": "electric field gradients and quadrupole couplings", "method": {"name": "r²SCAN", "program": "our DFT code", "known_error": "In our tests on 74 crystals, 83 quadrupole couplings of various elements lay typically 10% from the measured ones, and within 25% four times in five, though small ones can be far off."}, "notes": ["The gradients are for atoms at rest. Vzz is the tensor's principal value of largest size. A coupling is the size of eQVzz/h, for the isotope's tabulated quadrupole moment Q (Stone, IAEA, INDC(NDS)-0833, 2021). A site's number counts its element's sites in the structure's order."], "caution": "Some of these results are doubtful; see the notes after them.", "values": {"sites": {"Sr": {"Vzz_1e21_V_per_m2": 1.26, "asymmetry": 0.9, "isotope": "87Sr", "quadrupole_coupling_size_MHz": 9.32, "highest_NQR_line_MHz": 1.45}, "Ca": {"Vzz_1e21_V_per_m2": 2.27, "asymmetry": 0.0, "isotope": "43Ca", "quadrupole_coupling_size_MHz": 2.24, "highest_NQR_line_MHz": 0.48}, "Pd1": {"Vzz_1e21_V_per_m2": 6.58, "asymmetry": 0.0, "isotope": "105Pd", "quadrupole_coupling_size_MHz": 105, "highest_NQR_line_MHz": 31.5}, "Pd2": {"Vzz_1e21_V_per_m2": 6.43, "asymmetry": 0.0, "isotope": "105Pd", "quadrupole_coupling_size_MHz": 103, "highest_NQR_line_MHz": 30.8}, "Pd3": {"Vzz_1e21_V_per_m2": 10.0, "asymmetry": 0.36, "isotope": "105Pd", "quadrupole_coupling_size_MHz": 160, "highest_NQR_line_MHz": 46.9}, "Zn1": {"Vzz_1e21_V_per_m2": -0.33, "asymmetry": 0.0, "Vzz_axis": "along c", "isotope": "67Zn", "quadrupole_coupling_size_MHz": 0.984, "highest_NQR_line_MHz": 0.295}, "Zn2": {"Vzz_1e21_V_per_m2": -3.55, "asymmetry": 0.0, "Vzz_axis": "along c (towards a neighbouring Pd)", "isotope": "67Zn", "quadrupole_coupling_size_MHz": 10.5, "highest_NQR_line_MHz": 3.14}}}, "structure": {"cell": {"a": 4.353, "c": 11.218}, "sites": [["Sr", "2g", 0, 0.5, 0.2745], ["Ca", "1a", 0, 0, 0], ["Pd", "1c", 0.5, 0.5, 0.5], ["Pd", "1d", 0, 0, 0.5], ["Pd", "2g", 0, 0.5, 0.8448], ["Zn", "1b", 0.5, 0.5, 0], ["Zn", "2g", 0, 0.5, 0.6172]], "relaxed_in": "r²SCAN", "starting_structure": "a calculated one from the Alexandria database"}, "ground_state": {"method": "r²SCAN", "program": "our DFT code", "energy_above_hull_meV_per_atom": 55, "magnetic_order": "none"}, "notes_on_the_results": {"notes": ["The gradient at Pd1, Pd2 and Pd3 is what is left of large parts that cancel. In our repeats of gradients over 0.3 × 10²¹ V/m² that passed our other checks, our DFT code's and VASP's sizes differed by over a quarter at 3 of 36 sites of Pd and 12 of 55 of Pt.", "At Sr, Ca, Pd1, Pd2 and Pd3, a coarser mesh of k-points may change the gradient by up to a quarter, or by 0.04 × 10²¹ V/m² where it is small.", "Where the asymmetry is near 1, Vzz's sign and axis say little."]}, "run_times": {"this_property": ["Our DFT code, r²SCAN single point with electric field gradients (10 atoms, 1,960 k-points): 35 s on 16 vCPUs (AMD EPYC).", "Our DFT code, r²SCAN single point with electric field gradients (10 atoms, 864 k-points): 58 s on 4 vCPUs (AMD EPYC).", "Together these used 13 vCPU-minutes."]}}